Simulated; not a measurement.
{"material": "amorphous Tb₀.₉Sc₀.₁O₁.₅ on 4H-SiC", "family": "amorphous insulators on GaN and silicon carbide", "design": {"channel": "4H-SiC", "host": "Tb", "guest": "Sc", "share": 0.1, "nitrogen": 0}, "what": "one cell of amorphous Tb₀.₉Sc₀.₁O₁.₅", "formula": "Sc4Tb36O60", "method": "Quenched from the melt with the learned potential PET-MAD, which also gave the vibrations, and relaxed with its cell in r²SCAN (our DFT code). The gap with vibrations is from one snapshot, so its difference from the gap at rest is noisy. A gap is at Γ. It passes over one filled level for every 20 anions, and up to as many empty ones that are spread over fewer than ten atoms. The optical permittivity is from r²SCAN in VASP.", "check_against_measurements": {"summary": "Barriers for holes were compared with 18 photoemission values from three groups, mostly of simple oxides on GaN. A change of insulator within one group's values was 0.63 eV off, against 1.03 eV for predicting no change, but among the metal oxides alone it was hardly better than predicting no change. Barriers for electrons failed the same check (1.6 eV off, no better than no change), and oxynitrides, the interface's own dipole and the other properties are unchecked.", "properties": {"barrier for holes": {"bar": "missed, with an error in a change of 0.63 eV, where 0.5 was allowed and predicting no change gives 1.03", "least_change_taken_as_resolved": "0.65 eV"}}, "failed": {"barrier for electrons": "an error in a change of 1.63 eV, against a bar of 0.50 and 1.60 for predicting no change"}}, "known_limit": "Against 12 measured cases on GaN and SiC, ten of this method's conduction edges were within about 0.8 eV, as often high as low. MgO's was about 3 eV too low, and that of an oxide of Al and Ti 1.5 eV too high. So a change in the barrier for electrons between insulators was no better than predicting none. Where our DFT code holds a lanthanide's 4f shell in the core, it uses pslibrary's PAW files with an added f projector. That projector was set by agreement with VASP, so a repeat in VASP isn't wholly independent.", "caveats": ["The learned potential treated Tb as Y. DFT has Tb with its 4f shell in the core, so the edges leave out any 4f levels.", "By our own rule, a cell is partly crystallised if its cations' strongest Bragg peak is over half a perfect crystal's. Glassy ones have 0.15 to 0.4 of it, and some lie between.", "The hybrid's gaps of these glasses can miss those of real films by about 2 eV either way. Silica's is 9.9 eV against a measured 8.9 (Afanas'ev and Stesmans, 2000), and MgO's barriers on GaN are 2.3 eV for holes and 0.1 for electrons, against a measured 1.2 and 2.8 (Supardan and colleagues, 2019)."], "quench_ps": 13.8, "partly_crystallised": false, "density_g_cm3": 7.505, "optical_permittivity_zz": 3.905, "gap_ev": {"r2scan": 3.779, "hse06": 4.738, "dielectric_dependent_pbe0": 5.522, "dielectric_dependent_pbe0_with_vibrations": 5.49}, "cations": {"Sc": {"anions_around": 5.5, "median_bond_angstrom": 2.097}, "Tb": {"anions_around": 6.111, "median_bond_angstrom": 2.305}}, "largest_force_left_ev_angstrom": 0.054, "structure_from_learned_potential": {"lattice_angstrom": [[11.45, 0.0, 0.0], [0.0, 11.45, 0.0], [0.0, 0.0, 11.45]], "sites_fractional": [["O", 0.7917, 0.6291, 0.6526], ["Tb", 0.6499, 0.354, 0.9156], ["Tb", 0.6959, 0.2417, 0.5533], ["O", 0.6488, 0.4159, 0.5264], ["Tb", 0.459, 0.3746, 0.4722], ["O", 0.0399, 0.5825, 0.6445], ["Tb", 0.9559, 0.1952, 0.0637], ["Tb", 0.947, 0.988, 0.5836], ["O", 0.2671, 0.7738, 0.6308], ["Tb", 0.7516, 0.6754, 0.2617], ["Tb", 0.2256, 0.8862, 0.4802], ["O", 0.0612, 0.3393, 0.1495], ["O", 0.2993, 0.116, 0.9933], ["O", 0.6453, 0.0733, 0.0553], ["O", 0.0651, 0.2229, 0.9027], ["Tb", 0.2614, 0.0424, 0.1801], ["O", 0.831, 0.2695, 0.2158], ["O", 0.8097, 0.2483, 0.934], ["Tb", 0.432, 0.5717, 0.7912], ["O", 0.449, 0.5269, 0.597], ["O", 0.0132, 0.327, 0.3931], ["Tb", 0.463, 0.8086, 0.2937], ["O", 0.4059, 0.9162, 0.1031], ["O", 0.1752, 0.364, 0.5804], ["O", 0.0069, 0.8285, 0.6722], ["O", 0.5479, 0.3822, 0.0767], ["O", 0.3588, 0.6713, 0.1658], ["O", 0.3035, 0.3961, 0.1525], ["O", 0.2778, 0.2121, 0.7417], ["Tb", 0.959, 0.6508, 0.0426], ["Tb", 0.1514, 0.7163, 0.7751], ["Tb", 0.1616, 0.4643, 0.0352], ["O", 0.1492, 0.655, 0.9718], ["O", 0.3203, 0.733, 0.4075], ["O", 0.8514, 0.5811, 0.3921], ["O", 0.072, 0.0888, 0.2025], ["Tb", 0.4483, 0.0807, 0.4318], ["O", 0.8499, 0.0318, 0.7491], ["Tb", 0.7026, 0.0657, 0.8667], ["Tb", 0.9199, 0.2206, 0.7743], ["O", 0.3361, 0.0204, 0.5961], ["O", 0.8161, 0.5527, 0.1309], ["O", 0.318, 0.4125, 0.9127], ["Tb", 0.1841, 0.383, 0.7747], ["Sc", 0.473, 0.0505, 0.0177], ["O", 0.8332, 0.1167, 0.4945], ["Tb", 0.7117, 0.9643, 0.3922], ["Tb", 0.009, 0.905, 0.2595], ["Tb", 0.1991, 0.1697, 0.5616], ["O", 0.0783, 0.7869, 0.3963], ["Tb", 0.9422, 0.1597, 0.3417], ["Tb", 0.9226, 0.4421, 0.249], ["O", 0.5028, 0.2131, 0.5654], ["Tb", 0.9442, 0.7021, 0.5177], ["O", 0.8477, 0.8558, 0.4648], ["O", 0.5486, 0.368, 0.3114], ["Tb", 0.6259, 0.2337, 0.2078], ["Tb", 0.935, 0.8908, 0.8538], ["O", 0.0317, 0.4648, 0.877], ["O", 0.0832, 0.0383, 0.451], ["O", 0.8923, 0.788, 0.155], ["O", 0.4418, 0.16, 0.1611], ["Tb", 0.7045, 0.7003, 0.8109], ["Tb", 0.1775, 0.0821, 0.8505], ["O", 0.9012, 0.6864, 0.8628], ["O", 0.5575, 0.7198, 0.6908], ["Sc", 0.0265, 0.4339, 0.53], ["O", 0.6708, 0.2158, 0.7413], ["Tb", 0.2834, 0.7853, 0.0231], ["Tb", 0.6314, 0.5972, 0.5377], ["Tb", 0.4298, 0.858, 0.701], ["Sc", 0.3927, 0.293, 0.0341], ["Tb", 0.19, 0.6715, 0.2793], ["Tb", 0.4621, 0.5052, 0.2165], ["O", 0.3374, 0.4884, 0.3704], ["O", 0.7369, 0.8665, 0.9074], ["O", 0.6193, 0.5314, 0.852], ["O", 0.1171, 0.541, 0.4187], ["Tb", 0.2746, 0.5901, 0.5364], ["O", 0.3046, 0.2295, 0.4051], ["O", 0.5097, 0.9975, 0.8218], ["Tb", 0.2002, 0.3653, 0.3153], ["O", 0.3308, 0.9649, 0.337], ["O", 0.0673, 0.5636, 0.1765], ["O", 0.2536, 0.5537, 0.7299], ["O", 0.137, 0.8928, 0.8808], ["Sc", 0.9205, 0.5325, 0.7549], ["O", 0.9034, 0.0192, 0.9931], ["O", 0.367, 0.745, 0.8501], ["O", 0.6545, 0.8478, 0.2398], ["O", 0.8439, 0.0148, 0.2548], ["Tb", 0.7632, 0.9293, 0.1001], ["O", 0.0617, 0.1153, 0.6867], ["O", 0.9115, 0.3744, 0.6619], ["Tb", 0.4605, 0.1644, 0.7401], ["O", 0.5372, 0.9094, 0.4569], ["O", 0.6246, 0.1373, 0.3748], ["O", 0.1687, 0.8503, 0.1706], ["O", 0.5763, 0.6356, 0.3372], ["O", 0.5088, 0.2225, 0.9148]]}, "structure_after_r2scan": {"lattice_angstrom": [[11.265, -0.126, -0.014], [-0.126, 11.486, -0.334], [-0.014, -0.334, 11.743]], "sites_fractional": [["O", 0.7964, 0.6331, 0.6394], ["Tb", 0.6823, 0.4029, 0.9685], ["Tb", 0.7292, 0.2663, 0.5742], ["O", 0.6517, 0.4249, 0.5258], ["Tb", 0.4642, 0.365, 0.4827], ["O", 0.0461, 0.5922, 0.6258], ["Tb", 0.9476, 0.1801, 0.0856], ["Tb", 0.939, 0.0019, 0.6135], ["O", 0.288, 0.774, 0.6209], ["Tb", 0.7332, 0.6519, 0.232], ["Tb", 0.1995, 0.8816, 0.4905], ["O", 0.057, 0.3196, 0.1747], ["O", 0.3443, 0.1402, 0.9202], ["O", 0.6416, 0.0709, 0.0549], ["O", 0.075, 0.2332, 0.9417], ["Tb", 0.2746, 0.0281, 0.1961], ["O", 0.8266, 0.2514, 0.2313], ["O", 0.8148, 0.2499, 0.9652], ["Tb", 0.4476, 0.5952, 0.7756], ["O", 0.45, 0.5352, 0.5881], ["O", 0.0083, 0.3096, 0.4022], ["Tb", 0.4516, 0.79, 0.3134], ["O", 0.3958, 0.9215, 0.0808], ["O", 0.1845, 0.3844, 0.5676], ["O", 0.0516, 0.8431, 0.6228], ["O", 0.5473, 0.3951, 0.0942], ["O", 0.3581, 0.6628, 0.1732], ["O", 0.2956, 0.3764, 0.1523], ["O", 0.2844, 0.2432, 0.7237], ["Tb", 0.9542, 0.6174, 0.0089], ["Tb", 0.165, 0.7438, 0.7632], ["Tb", 0.1462, 0.4055, 0.0381], ["O", 0.1285, 0.6864, 0.948], ["O", 0.2926, 0.7207, 0.4047], ["O", 0.8311, 0.5956, 0.372], ["O", 0.0822, 0.0779, 0.2216], ["Tb", 0.4469, 0.072, 0.4533], ["O", 0.8923, 0.0379, 0.8016], ["Tb", 0.7131, 0.0846, 0.8752], ["Tb", 0.9226, 0.2647, 0.803], ["O", 0.3209, 0.0269, 0.6036], ["O", 0.803, 0.5083, 0.1102], ["O", 0.3052, 0.4087, 0.9183], ["Tb", 0.1871, 0.4048, 0.7664], ["Sc", 0.4686, 0.0448, 0.9969], ["O", 0.8176, 0.1056, 0.5007], ["Tb", 0.7072, 0.9489, 0.4095], ["Tb", 0.0019, 0.8922, 0.2114], ["Tb", 0.1955, 0.1811, 0.5611], ["O", 0.0519, 0.7904, 0.366], ["Tb", 0.9416, 0.1352, 0.3573], ["Tb", 0.9238, 0.4355, 0.2565], ["O", 0.53, 0.2118, 0.5785], ["Tb", 0.9369, 0.7151, 0.5068], ["O", 0.8186, 0.8594, 0.5291], ["O", 0.5409, 0.3517, 0.3187], ["Tb", 0.6171, 0.2159, 0.2116], ["Tb", 0.9469, 0.8919, 0.8976], ["O", 0.9995, 0.4553, 0.8641], ["O", 0.0724, 0.0451, 0.4776], ["O", 0.8691, 0.7591, 0.1212], ["O", 0.4262, 0.1599, 0.1304], ["Tb", 0.7125, 0.7203, 0.8028], ["Tb", 0.176, 0.1063, 0.8346], ["O", 0.9057, 0.696, 0.842], ["O", 0.5645, 0.7231, 0.6835], ["Sc", 0.0264, 0.4326, 0.5226], ["O", 0.7347, 0.2204, 0.7455], ["Tb", 0.2951, 0.7614, 0.0246], ["Tb", 0.6344, 0.6063, 0.5243], ["Tb", 0.4461, 0.8735, 0.6782], ["Sc", 0.4064, 0.2985, 0.0169], ["Tb", 0.1695, 0.664, 0.269], ["Tb", 0.4488, 0.4916, 0.2324], ["O", 0.3317, 0.4698, 0.3807], ["O", 0.7384, 0.8794, 0.9151], ["O", 0.633, 0.5602, 0.8677], ["O", 0.0904, 0.5258, 0.3883], ["Tb", 0.2688, 0.5834, 0.533], ["O", 0.3113, 0.2126, 0.4073], ["O", 0.5297, 0.0146, 0.8098], ["Tb", 0.1999, 0.3407, 0.3176], ["O", 0.3303, 0.9513, 0.346], ["O", 0.0582, 0.5464, 0.1459], ["O", 0.2602, 0.5673, 0.7304], ["O", 0.1375, 0.9227, 0.8582], ["Sc", 0.9164, 0.5482, 0.728], ["O", 0.9202, 0.989, 0.0545], ["O", 0.3721, 0.7606, 0.8435], ["O", 0.6421, 0.8274, 0.2478], ["O", 0.8387, 0.9823, 0.2739], ["Tb", 0.7368, 0.9184, 0.1102], ["O", 0.0547, 0.1708, 0.695], ["O", 0.9023, 0.3839, 0.6456], ["Tb", 0.4635, 0.1838, 0.7549], ["O", 0.5254, 0.895, 0.489], ["O", 0.6, 0.0934, 0.3435], ["O", 0.1799, 0.8412, 0.1615], ["O", 0.5645, 0.6262, 0.3387], ["O", 0.55, 0.2638, 0.9055]]}, "run_times": ["r²SCAN and HSE06 on the channel's crystal in our DFT code (8 atoms): 8 s on 16 vCPUs (Intel Xeon).", "melt, quench and vibrations of the glass with PET-MAD, 6 runs (100 atoms): 1,042 to 1,573 s each on 4 vCPUs (AMD EPYC, Intel Xeon).", "r²SCAN relaxation of the glass in our DFT code, 6 runs (100 atoms): 205 to 774 s each on 16 vCPUs (Intel Xeon).", "levels of the glass in our DFT code, once with HSE06 and twice with dielectric-dependent PBE0, 6 runs (100 atoms): 378 to 716 s each on 16 vCPUs (Intel Xeon).", "melt and quench of the insulator on the channel with PET-MAD, 10 runs (275 atoms): 1,045 to 3,206 s each on 16 vCPUs (AMD EPYC, Intel Xeon).", "r²SCAN relaxation of the stack in our DFT code, 10 runs (371 atoms): 360 to 822 s each on 16 vCPUs (Intel Xeon)."]}